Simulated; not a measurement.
{"formula": "Na5MnO4", "space_group": "Pmn2_1", "property": "magnetic ground state among collinear orders", "method": {"name": "r²SCAN+U (U = 1.7 eV on Mn)", "program": "dft", "known_error": "On oxides and halides with a U in our tests, it told rightly whether a magnet has a net moment or is an antiferromagnet in 158 of 184, missed measured ordered moments by 0.3 μB on average, and gave an order to 10 of 11 that really have none. Its competing phases and elements may have used one too. Put on one zero, their energies agreed within 0.13 meV per atom in nine of ten, but about one magnetic run in fifty ended in another state."}, "notes": ["The moments are spins alone, and a site's is that within a sphere whose radius is about 0.4 of its atom's shortest bond.", "A label such as O2 counts that element's sites, in the structure's order.", "In our tests on oxides, the gap in r²SCAN with a U missed measured ones by 0.5 eV on average, and was about as often too wide as too narrow."], "caution": "Some of these results are doubtful; see the notes after them.", "structure": {"cell": {"a": 7.74, "b": 5.981, "c": 5.775}, "sites": [["Na", "2a", 0, 0.1779, 0], ["Na", "4b", 0.1781, 0.5715, 0.3024], ["Na", "4b", 0.1988, 0.1063, 0.4922], ["Mn", "2a", 0, 0.6728, 0.7441], ["O", "2a", 0, 0.3744, 0.6226], ["O", "2a", 0, 0.7865, 0.0504], ["O", "4b", 0.2253, 0.7567, 0.6446]], "relaxed_in": "r²SCAN+U (U = 1.7 eV on Mn)", "starting_structure": "a calculated one from the Materials Project"}, "values": {"magnetic_order": "antiferromagnetic", "kind_of_order_is_decided_in_this_method": true, "net_moment_μB_per_formula_unit": 0.0, "site_moments_μB": {"Mn": [3.18, -3.18], "O2": [0.03, -0.03], "O3": [0.03, -0.03]}, "list_of_orders": [{"order": "the ground state's order (spins opposed in all of the Mn–Mn pairs at 5.25 Å, none at 5.78 Å and all at 5.98 Å)", "energy_meV_per_magnetic_atom": -1.2}, {"order": "spins opposed in half of the Mn–Mn pairs at 5.25 Å, none at 5.78 Å and all at 5.98 Å", "energy_meV_per_magnetic_atom": -0.1}, {"order": "parallel spins", "energy_meV_per_magnetic_atom": 0}, {"order": "spins opposed in half of the Mn–Mn pairs at 5.25 Å, all at 5.78 Å and none at 5.98 Å", "energy_meV_per_magnetic_atom": 0.1}]}, "ground_state": {"method": "r²SCAN+U", "program": "dft", "energy_above_hull_meV_per_atom": 21}, "notes_on_the_results": {"notes": ["By their coarse meshes of k-points, the list's energies can be several meV off.", "Spins are opposed in all of the Mn–Mn pairs at 5.25 Å and in none at 5.78 Å. The spins form (010) layers 2.1 to 3.9 Å apart, two up and two down.", "This is the lowest state found from eight collinear starts. The list's distances and energies, per Mn, are from rougher runs with fewer k-points, on the structure relaxed from parallel spins. With the full k-points, and relaxed only where that promised a gain, this state lies 1.2 meV per Mn below parallel spins. Relaxing this order promised next to no gain, so its structure is the one to which the parallel start relaxed. The list leaves out further states, from +0.1 up.", "The electrons with a U may settle in several states, and this is the lowest that a search found in this cell."]}}